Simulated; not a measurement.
{"film": "amorphous In–Ga oxide (In:Ga = 1:2)", "defect": "one H in an oxygen vacancy", "method": "Plane-wave PAW DFT in VASP 6.6.1, with the potentials In_d, Ga_d_GW, Zn, O and H, at 450 eV, in a periodic amorphous cell of about 72 metal atoms, made self-consistent at the one k-point (¼, ¼, ¼). Each run begins with a rough one in PBEsol, which in a charged cell gives a BRMIX warning, as it starts from neutral atoms. Every run is a single point at a structure that r²SCAN relaxed in our DFT code, in a cell that a learned potential had quenched. A defect's structure is a minimum from a search about one site. It needn't be the lowest there, nor its charge the stable one. The cell has one defect for about 100 O, and a uniform background cancels any charge. Its O are matched to the perfect film's by the least movement, which also names any vacant site, and a distance from the defect is from the nearest of that site and its H. r²SCAN and LAK are meta-GGAs, and HSE06 is a screened hybrid. A shift is a core electron's binding energy, as XPS sees it, less its element's mean in the perfect cell. An initial-state shift has no hole, and is that of the depth of r²SCAN's 1s level, for the metals too. A shift with the hole comes from the cost in total energy of taking an electron from one atom's O 1s, In 3d, Ga 2p or Zn 2p shell and out of the cell, while the valence electrons relax, without spin, and the atoms and the other core electrons are held. That cost less the 1s level's depth is set against its mean over eight O, or two atoms of that metal, drawn at random from the perfect cell, and the difference is added to the initial-state shift. A defect's cell is aligned with the perfect one on the levels of the half of the atoms that lie furthest from the defect. The atoms described are any hydroxyl's O, the nearest metal to any H on metal and, where electrons are trapped, the nearby metal or pair of metals whose spheres gain most s electrons in r²SCAN. Beside an H, those must also match the metals that hold the electrons in our DFT code. If that leaves no O or no metal, the most changed one is added, which is that within 4 Å whose 1s level the defect moves most, up or down. In, Ga and Zn count as bonded to O within 2.65, 2.35 and 2.5 Å, and to H within 2.45, 2.2 and 2.25, and H to O within 1.3.", "film's_making": "The film is modelled by 8 cubic, periodic and stoichiometric cells of 180 atoms, with no surface and no hydrogen of their own. A learned potential cooled each from a melt, at 10 K/ps from 1,900 to 700 K, at no pressure. r²SCAN relaxed the cells to zero pressure, though a cube keeps a shear stress of about 1 GPa, and aged them: it put a vacancy (neutral, and +2) or a proton at each O, or a hydride beside each metal atom, relaxed, undid that and relaxed again, and kept any form that was over 0.04 eV lower with no O–O or metal–metal bond. A wider search can still find lower ones. A sputtered or ALD film isn't made so, and its structure may differ.", "known_errors": "An initial-state shift can have the wrong sign beside a defect: in our first 450 or so defects, r²SCAN's hole added 0.4 to 1.0 eV at a hydroxyl, and took 0.3 to 1.0 eV from a metal with trapped electrons, 0.2 ± 0.1 from a hydride's metal and 0.1 ± 0.2 from an O beside a vacancy. Beside a charged defect that was alone, with no free carriers, the shifts would be roughly 0.2 eV higher for each positive charge and lower for each negative one, which can be 100% of them, and that isn't added. The few drawn atoms leave the zero of the shifts with a hole unsure by about 0.04 eV, or 8% of a shift of 0.5 eV. In five defects' cells, a cutoff of 600 eV or four k-points moved r²SCAN's shifts by at most 0.01 eV, or 2% of their mean size. Between gases, such shifts were within about 5% of those of PySCF with all electrons, though each metal had only two or three gases. No larger cell was tried, and no second code has repeated a film.", "lab_check": "Against hydroxyls' measured O 1s shifts in eight crystalline hydroxides and oxyhydroxides, r²SCAN's were 14% (0.16 eV) off on average, mostly too small, which passes our bar of 25%. LAK's and HSE06's were 12% off. In amorphous InGaZnO₄, ZnGa₂O₄ and ZnAl₂O₄, seven separations of O 1s from a metal's line, less the same in that metal's own oxide, were 92% (0.23 eV) off in r²SCAN, which misses that bar, though the sources themselves scatter by 0.1 to 0.3 eV. The shifts of metal–metal bonds in GaSe and InSe had the right sign and were 33% too small, but are too few for a test. No shift at a vacancy or a hydride was checked.", "series": "XPS shifts: single H atoms in oxygen vacancies in amorphous In–Ga oxide (In:Ga = 1:2)", "cell": {"name": "cell 1, site 140", "atoms_with_no_defect": "In24 Ga48 O108", "side_Å": 13.02, "film's_density_g/cm³": 5.82}, "charge": "−1", "hydrogen_is": "H on metal", "metals_about_the_vacant_site_in_the_perfect_film": "In2Ga2", "atoms_within_4_Å_of_the_defect_or_described_below,_by_their_numbers_in_this_cell,_xyz_in_Å": "the vacant site: 0.76 0.15 0.31; H 179: 0.00 0.00 0.00; Ga 55: 0.48 -0.52 -1.46; Ga 24: -1.46 0.26 1.08; O 131: 1.37 -2.04 -0.42; O 111: -0.10 1.41 -1.97; O 178: -0.35 -0.09 2.56; In 5: 2.91 1.45 0.30; O 88: -1.92 -1.55 0.66; In 22: 0.53 2.75 0.06; O 130: -1.11 2.16 1.07; In 23: 1.29 -1.26 2.51; O 157: -0.92 -1.44 -2.33; O 98: 2.74 0.32 2.43; O 115: -2.71 0.70 -0.85; O 138: 3.73 -0.45 -0.24; O 78: 2.00 -0.68 -2.50; In 10: -2.76 -1.47 -1.22; Ga 50: -1.92 1.77 -2.19; Ga 33: 3.12 -1.92 -1.24; O 150: 2.79 1.82 -2.14; O 160: -3.06 0.82 2.05; Ga 58: 0.72 -3.71 -0.83; O 83: 3.03 -2.36 2.20; Ga 47: 1.19 2.39 -2.91", "about_this_form": ["Its H is bonded as at charge +1, and metals nearby trap the two further electrons. Except in Ga-rich films with no In, such forms nearly always lie over their site's form at +1 in HSE06, even with the Fermi level at the conduction edge."], "atoms": [{"line": "O 1s of atom 178", "is": "the most changed O within 4 Å", "neighbours_(and_how_many_O_each_metal_has)": "Ga at 1.88 Å (5 O), Ga at 1.91 Å (5 O), In at 2.02 Å (5 O)", "from_the_defect_Å": 2.51, "in_the_perfect_film": "Ga at 1.84 Å (5 O), Ga at 1.88 Å (5 O), In at 2.04 Å (5 O)", "moved_from_there_Å": 0.21, "initial-state_shift_in_r²SCAN_eV": -0.32, "of_which_the_change_from_the_perfect_film_eV": 0.46, "shift_with_the_hole_eV": {"r²SCAN": -0.24, "LAK": -0.27, "HSE06": -0.25}}, {"line": "Ga 2p of atom 55", "is": "the nearest metal to an H on metal", "neighbours": "O at 1.85, 1.89, 2.04 and 2.08 Å; H at 1.63 Å; nearest metal Ga at 3.00 Å", "from_the_defect_Å": 1.63, "in_the_perfect_film": "O at 1.84, 1.89, 1.89, 1.96 and 2.27 Å; nearest metal Ga at 2.93 Å", "moved_from_there_Å": 0.14, "initial-state_shift_in_r²SCAN_eV": 0.26, "of_which_the_change_from_the_perfect_film_eV": 0.13, "shift_with_the_hole_eV": {"r²SCAN": 0.02, "LAK": 0.05, "HSE06": 0.01}}, {"line": "In 3d of atom 22", "is": "a metal with a share of the trapped electrons", "neighbours": "O at 2.02, 2.08 and 2.51 Å; nearest metal In at 2.72 Å", "from_the_defect_Å": 2.62, "in_the_perfect_film": "O at 2.03, 2.06, 2.11, 2.21 and 2.29 Å; nearest metal Ga at 2.86 Å", "moved_from_there_Å": 1.37, "s_electrons_gained_in_r²SCAN": 0.15, "initial-state_shift_in_r²SCAN_eV": 0.28, "of_which_the_change_from_the_perfect_film_eV": 0.34, "shift_with_the_hole_eV": {"r²SCAN": -0.22, "LAK": -0.26, "HSE06": -0.23}}, {"line": "In 3d of atom 5", "is": "a metal with a share of the trapped electrons", "neighbours": "O at 2.14, 2.24, 2.37, 2.41 and 2.47 Å; nearest metal In at 2.72 Å", "from_the_defect_Å": 2.52, "in_the_perfect_film": "O at 2.06, 2.15, 2.16, 2.21 and 2.23 Å; nearest metal Ga at 3.06 Å", "moved_from_there_Å": 0.34, "s_electrons_gained_in_r²SCAN": 0.12, "initial-state_shift_in_r²SCAN_eV": 0.54, "of_which_the_change_from_the_perfect_film_eV": 0.29, "shift_with_the_hole_eV": {"r²SCAN": 0.08, "LAK": 0.08, "HSE06": 0.05}}], "other_atoms_within_4_Å": {"columns": "the atom (and its neighbours), its distance from the defect in Å, its initial-state shift in r²SCAN, and the change in that from the perfect film, in eV", "rows": ["Ga 24 (5 O and 1 H, was 5 O) 1.84 -0.11 0.13", "O 131 (Ga3) 2.39 0.02 -0.23", "O 111 (InGa3) 2.43 0.49 0.31", "O 88 (In2Ga) 2.55 -0.38 -0.04", "O 130 (InGa2) 2.65 -0.39 0.02", "In 23 (5 O) 2.67 0.09 0.12", "O 157 (InGa2) 2.89 0.51 0.00", "O 98 (In2Ga2) 2.91 0.15 -0.01", "O 115 (In2Ga2, was In2Ga) 2.93 0.32 0.31", "O 138 (InGa2) 3.08 0.02 0.05", "O 78 (Ga3) 3.19 -0.45 0.17", "In 10 (5 O) 3.36 0.20 0.07", "Ga 50 (4 O) 3.41 0.04 -0.09", "Ga 33 (5 O, was 4 O) 3.51 -0.11 -0.15", "O 150 (InGa3, was InGa2) 3.59 -0.31 -0.06", "O 160 (In2Ga2) 3.77 0.02 0.05", "Ga 58 (4 O) 3.87 -0.05 -0.07", "O 83 (In2Ga) 3.87 -0.12 -0.05", "Ga 47 (4 O, was 5 O) 3.95 -0.01 0.46"]}, "initial-state_shifts_in_r²SCAN_of_the_cell's_107_O": {"mean_change_from_the_perfect_film_of_the_13_within_4_Å_eV": 0.08, "greatest_eV": {"here": 0.99, "at_the_same_sites_in_the_perfect_film": 0.63}, "number_over_+0.8_eV": {"here": 1, "at_the_same_sites_in_the_perfect_film": 0}}, "rough_addition_to_the_shifts_beside_the_defect_if_it_were_alone,_with_no_background_or_free_carriers,_as_a_point_charge_in_the_film's_calculated_static_permittivity_eV": -0.2, "mean_seconds_for_one_hole_on_16_vCPUs,_with_the_last_two_starting_from_r²SCAN's_orbitals": {"the start in PBEsol": 293, "r²SCAN": 488, "LAK": 671, "HSE06": 2935}, "run_times": ["r²SCAN ground state, with core levels and field gradients, in VASP, 2 runs (180 atoms): 533 to 678 s each on 16 vCPUs (AMD EPYC, Intel Xeon).", "single points with a core hole in r²SCAN, then LAK, then HSE06, in VASP, 4 runs (180 atoms): 4,083 to 5,030 s each on 16 vCPUs (AMD EPYC, Intel Xeon).", "LAK ground state, with core levels and field gradients, in VASP (180 atoms): 860 s on 16 vCPUs (Intel Xeon).", "HSE06 ground state, with core levels and field gradients, in VASP (180 atoms): 3,394 s on 16 vCPUs (AMD EPYC)."]}